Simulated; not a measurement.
{"formula": "MnGeSe3", "space_group": "R-3", "property": "magnetic moments under pressure", "method": {"name": "r²SCAN+rVV10, from cells of slightly less and more volume with the shape and atoms relaxed, at 0 K", "program": "dft", "known_error": "In our tests of r²SCAN on three strongly magnetic metals, the net moment's fall with pressure was within 12% of the measured one in two of them, but three times too small in YFe₂, and in 29 crystals whose d ln m/d ln V was 1 or more, another meta-GGA found no magnetic order in half, and typically differed by a factor of two in the rest."}, "notes": ["Its molecules, chains or layers are only weakly bound to one another, so the modulus, and any slope per GPa, is rough.", "The remaining notes are on the crystal's structure and ground state.", "Without a U, r²SCAN+rVV10 can turn an insulating sulfide or selenide with moments into a metal, as r²SCAN did GaV₄S₈ in our tests, though most such metals had no gap in HSE06 either.", "r²SCAN+rVV10 can give a metal moments that are too large, or that the real one lacks, and can choose the wrong order."], "caution": "The crystal's structure or ground state is in some doubt; see the notes after the results.", "structure": {"cell": {"a": 6.38, "c": 19.375}, "sites": [["Mn", "6c", 0, 0, 0.1658], ["Ge", "6c", 0, 0, 0.439], ["Se", "18f", 0.0023, 0.3638, 0.4139]], "relaxed_in": "r²SCAN+rVV10", "starting_structure": "a calculated one from the Alexandria database"}, "values": {"log_moment_slope_with_log_volume": 0.21, "hydrostatic_bulk_modulus_GPa": 30.4}, "ground_state": {"method": "r²SCAN+rVV10", "program": "dft", "energy_above_hull_meV_per_atom": 50, "magnetic_order": "ferromagnetic"}, "notes_on_the_results": {"notes": ["With 2% less and more volume (steps of 0.02 in ln V), and the shape and atoms relaxed, in the same magnetic order, the pressure changes by +0.67 and −0.55 GPa, which is a bulk modulus of 30.4 GPa. Each 1% of volume changes a by 0.12% and c by 0.76%.", "The integral of the spin density's size, which is 0.93 μB per atom, changes by −0.42% when squeezed and by +0.41% when stretched, so d ln m/d ln V is 0.21. The net moment doesn't change.", "The remaining notes are on the crystal's structure and ground state.", "The Mn ions lie on a symmetry axis and, by a rough count from the net moment, may have their d level partly filled. Uniform strains that split it led to no clearly lower state, but no run started from a Jahn–Teller distortion that alternates from ion to ion. So r²SCAN+rVV10 could have missed a gap that needs such a distortion, or an order of the orbitals or charges."]}, "run_times": {"this_property": ["r²SCAN+rVV10 relaxation in a fixed cell, 5 runs (10 atoms, 432 k-points, spin-polarised): from 12 s (1 step) to 73 s (5 steps) on 16 vCPUs, summing to 3.1 min."]}}